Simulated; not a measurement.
{"series": "Guests in place of Sc at 0.0 and 4.8 Å in ScSi(010)", "what_changes": "the guest", "about": "These values are gathered from the members' own records, and the series may have further members that aren't given here. A pair of members is compared in the methods that have both. The methods disagree on it if two put it in opposite orders, each by more than any stated margin, and it's otherwise too close to tell if one is within that margin. Signs are counted likewise. A percentage is null where the mean size is within the margin. Agreement between methods doesn't show that they're right.", "quantities": [{"quantity": "the formation energy at the inner site, in eV", "methods_and_checks": ["Plane-wave PAW DFT in VASP 6.6.1, with its usual datasets at 450 eV. rev-vdW-DF2 made the structures, from the proposals of the learned potential PET-MAD. RPBE, BEEF-vdW and r²SCAN+rVV10 are single points on those, with all lengths scaled to each one's own lattice. The face is an ideal one, in a small cell with no other defect, and energies are electronic unless they say otherwise. The outer site is that element's outermost, and the inner one the deepest that was calculated on the same sublattice, each with its depth under the face's outermost atoms. B, C, N, O, P, S, the halogens, Ga, As, In and Sb are counted from their hydrides less H2, H from H2, Mn from its free atom, and the rest from their solids. Our check against measurements, mostly quoted ones, had only lone atoms in pure metals, with no halogen and only two on a lattice site. It added the interstitials' zero-point energies. For the deepest H's energy against the enthalpy of solution in the bulk, in 14 cases (H), rev-vdW-DF2 was off by a mean 0.11 eV (24% of their mean size), and by 21% in the changes between them, which met our mark. The first figure is 42% in RPBE, 52% in BEEF-vdW and 23% in r²SCAN+rVV10. For the face's state against the deepest, beside the enthalpy of segregation, in 15 cases (C, S, Si and H), rev-vdW-DF2 was off by a mean 0.29 eV (23% of their mean size), and by 56% in the changes between them, which missed our mark. The first figure is 25% in RPBE, 25% in BEEF-vdW and 30% in r²SCAN+rVV10. Those on a lattice site were off by 0.70 eV (50%) and 0.75 eV (79%), against measurements that we had marked beforehand as weak."], "members": [{"member": "H", "note": "At 0.0 Å the guest lies 1.8 Å off the site, at the side of the vacancy, whose own cost these energies include. At 4.8 Å the guest lies 2.3 Å off the site, at the side of the vacancy, whose own cost these energies include. The state at 2.6 Å may be a magnet, as its test with spin gave no usable energy.", "rev-vdW-DF2": 3.09, "RPBE": 3.05, "BEEF-vdW": 3.19, "r²SCAN+rVV10": 3.21}, {"member": "B", "note": "At 0.0 Å the guest lies 1.5 Å off the site, beside or over the vacancy, rather than in it. At 4.8 Å the guest lies 1.6 Å off the site, beside or over the vacancy, rather than in it. The state at 2.6 Å isn't the lowest that was found. A structure with one of the film's atoms moved by over 1.5 Å lies 1.16 eV lower, in rev-vdW-DF2 on the structures' mesh, and such structures weren't sought for themselves. The state at 4.8 Å may be a magnet, as its test with spin gave no usable energy.", "rev-vdW-DF2": 2.96, "RPBE": 3.17, "BEEF-vdW": 3.15, "r²SCAN+rVV10": 3.31}, {"member": "C", "note": "At 0.0 Å the guest lies 1.9 Å off the site, beside or over the vacancy, rather than in it. At 4.8 Å the guest lies 2.0 Å off the site, beside or over the vacancy, rather than in it. The state at 2.6 Å may be a magnet, as its test with spin gave no usable energy. The state at 2.6 Å isn't the lowest that was found. A structure with the guest over 2.4 Å from the site lies 0.64 eV lower, in rev-vdW-DF2 on the structures' mesh, and such structures weren't sought for themselves. The state at 4.8 Å may be a magnet, as its test with spin gave no usable energy. The state at 4.8 Å isn't the lowest that was found. A structure with the guest over 2.4 Å from the site lies 0.17 eV lower, in rev-vdW-DF2 on the structures' mesh, and such structures weren't sought for themselves.", "rev-vdW-DF2": 5.94, "RPBE": 6.16, "BEEF-vdW": 6.06, "r²SCAN+rVV10": 6.36}, {"member": "N", "note": "At 0.0 Å the guest lies 1.9 Å off the site, beside or over the vacancy, rather than in it. At 4.8 Å the guest lies 2.2 Å off the site, beside or over the vacancy, rather than in it. The state at 0.0 Å isn't the lowest that was found. A structure with the guest over 2.4 Å from the site lies 0.60 eV lower, in rev-vdW-DF2 on the structures' mesh, and such structures weren't sought for themselves. The state at 4.8 Å may be a magnet, as its test with spin gave no usable energy. The state at 4.8 Å isn't the lowest that was found. A structure with the guest over 2.4 Å from the site lies 0.23 eV lower, in rev-vdW-DF2 on the structures' mesh, and such structures weren't sought for themselves.", "rev-vdW-DF2": 3.58, "RPBE": 3.88, "BEEF-vdW": 3.76, "r²SCAN+rVV10": 3.85}, {"member": "O", "note": "At 0.0 Å the guest lies 1.8 Å off the site, beside or over the vacancy, rather than in it. At 4.8 Å the guest lies 2.2 Å off the site, beside or over the vacancy, rather than in it. The state at 0.0 Å may be a magnet, as its test with spin gave no usable energy. The state at 0.0 Å isn't the lowest that was found. A structure with the guest over 2.4 Å from the site lies 0.86 eV lower, in rev-vdW-DF2 on the structures' mesh, and such structures weren't sought for themselves.", "rev-vdW-DF2": 2.2, "RPBE": 2.53, "BEEF-vdW": 2.37, "r²SCAN+rVV10": 2.32}, {"member": "F", "note": "At 0.0 Å the guest lies 1.5 Å off the site, beside or over the vacancy, rather than in it. At 4.8 Å the guest lies 2.2 Å off the site, beside or over the vacancy, rather than in it. The state at 0.0 Å may be a magnet, as its test with spin gave no usable energy. The state at 0.0 Å isn't the lowest that was found. A structure with the guest over 2.4 Å from the site lies 2.70 eV lower, in rev-vdW-DF2 on the structures' mesh, and such structures weren't sought for themselves.", "rev-vdW-DF2": 2.37, "RPBE": 2.58, "BEEF-vdW": 2.44, "r²SCAN+rVV10": 2.34}, {"member": "Mg", "note": "The state at 2.6 Å may be a magnet, as its test with spin gave no usable energy. The state at 4.8 Å may be a magnet, as its test with spin gave no usable energy.", "rev-vdW-DF2": 1.74, "RPBE": 1.66, "BEEF-vdW": 1.74, "r²SCAN+rVV10": 1.84}, {"member": "Al", "note": "The state at 4.8 Å may be a magnet, as its test with spin gave no usable energy.", "rev-vdW-DF2": 2.42, "RPBE": 2.38, "BEEF-vdW": 2.41, "r²SCAN+rVV10": 2.69}, {"member": "P", "note": "At 0.0 Å the guest lies 1.6 Å off the site, beside or over the vacancy, rather than in it. At 4.8 Å the guest lies 1.0 Å off the site, beside or over the vacancy, rather than in it. The state at 0.0 Å may be a magnet, as its test with spin gave no usable energy. The state at 0.0 Å isn't the lowest that was found. A structure with the guest over 2.4 Å from the site lies 1.01 eV lower, in rev-vdW-DF2 on the structures' mesh, and such structures weren't sought for themselves.", "rev-vdW-DF2": 2.62, "RPBE": 2.98, "BEEF-vdW": 2.79, "r²SCAN+rVV10": 2.98}, {"member": "S", "note": "At 0.0 Å the guest lies 1.5 Å off the site, beside or over the vacancy, rather than in it. At 4.8 Å the guest lies 1.1 Å off the site, beside or over the vacancy, rather than in it. The state at 0.0 Å isn't the lowest that was found. A structure with the guest over 2.4 Å from the site lies 1.37 eV lower, in rev-vdW-DF2 on the structures' mesh, and such structures weren't sought for themselves. The state at 2.6 Å may be a magnet, as its test with spin gave no usable energy.", "rev-vdW-DF2": 2.2, "RPBE": 2.66, "BEEF-vdW": 2.41, "r²SCAN+rVV10": 2.46}, {"member": "Cl", "note": "At 4.8 Å the guest lies 1.0 Å off the site, beside or over the vacancy, rather than in it. The state at 2.6 Å may be a magnet, as its test with spin gave no usable energy. The state at 2.6 Å has a whole plane of the film shifted sideways by 0.3 Å, so its energy may depend on the slab's size. The state at 4.8 Å isn't the lowest that was found. A structure with one of the film's atoms moved by over 1.5 Å lies 1.01 eV lower, in rev-vdW-DF2 on the structures' mesh, and such structures weren't sought for themselves.", "rev-vdW-DF2": 3.54, "RPBE": 4.0, "BEEF-vdW": 3.79, "r²SCAN+rVV10": 3.83}, {"member": "Ti", "BEEF-vdW": 0.4}, {"member": "Ni", "rev-vdW-DF2": 2.31, "RPBE": 2.12, "BEEF-vdW": 2.19, "r²SCAN+rVV10": 2.56}, {"member": "Cu", "note": "At 4.8 Å the guest lies 0.8 Å off the site, beside or over the vacancy, rather than in it. The state at 4.8 Å may be a magnet, as its test with spin gave no usable energy.", "rev-vdW-DF2": 2.67, "RPBE": 2.48, "BEEF-vdW": 2.59, "r²SCAN+rVV10": 2.88}, {"member": "Zn", "rev-vdW-DF2": 2.67, "RPBE": 2.54, "BEEF-vdW": 2.61, "r²SCAN+rVV10": 2.91}, {"member": "Ga", "note": "The state at 0.0 Å may be a magnet, as its test with spin gave no usable energy. The state at 2.6 Å may be a magnet, as its test with spin gave no usable energy. The state at 4.8 Å may be a magnet, as its test with spin gave no usable energy.", "rev-vdW-DF2": 1.36, "RPBE": 1.57, "BEEF-vdW": 1.47, "r²SCAN+rVV10": 1.61}, {"member": "Ge", "note": "The state at 0.0 Å may be a magnet, as its test with spin gave no usable energy. The state at 2.6 Å may be a magnet, as its test with spin gave no usable energy. The state at 4.8 Å may be a magnet, as its test with spin gave no usable energy.", "rev-vdW-DF2": 3.13, "RPBE": 3.03, "BEEF-vdW": 3.17, "r²SCAN+rVV10": 3.58}, {"member": "As", "note": "At 0.0 Å the guest lies 1.7 Å off the site, beside or over the vacancy, rather than in it. The state at 0.0 Å isn't the lowest that was found. A structure with the guest over 2.4 Å from the site lies 1.01 eV lower, in rev-vdW-DF2 on the structures' mesh, and such structures weren't sought for themselves.", "rev-vdW-DF2": 2.1, "RPBE": 2.48, "BEEF-vdW": 2.26, "r²SCAN+rVV10": 2.53}, {"member": "Br", "note": "At 4.8 Å the guest lies 0.9 Å off the site, beside or over the vacancy, rather than in it. The state at 2.6 Å may be a magnet, as its test with spin gave no usable energy. The state at 4.8 Å may be a magnet, as its test with spin gave no usable energy. The state at 4.8 Å isn't the lowest that was found. A structure with one of the film's atoms moved by over 1.5 Å lies 0.99 eV lower, in rev-vdW-DF2 on the structures' mesh, and such structures weren't sought for themselves.", "rev-vdW-DF2": 3.53, "RPBE": 4.05, "BEEF-vdW": 3.85, "r²SCAN+rVV10": 3.89}, {"member": "Mo", "note": "The state at 2.6 Å may be a magnet, as its test with spin gave no usable energy. The state at 4.8 Å may be a magnet, as its test with spin gave no usable energy.", "rev-vdW-DF2": 1.51, "RPBE": 1.45, "BEEF-vdW": 1.36, "r²SCAN+rVV10": 1.67}, {"member": "Ru", "note": "The state at 4.8 Å may be a magnet, as its test with spin gave no usable energy.", "rev-vdW-DF2": 1.77, "RPBE": 1.66, "BEEF-vdW": 1.56, "r²SCAN+rVV10": 1.95}, {"member": "Pd", "rev-vdW-DF2": 1.5, "RPBE": 1.36, "BEEF-vdW": 1.41, "r²SCAN+rVV10": 1.71}, {"member": "Ag", "rev-vdW-DF2": 2.52, "RPBE": 2.4, "BEEF-vdW": 2.53, "r²SCAN+rVV10": 2.76}, {"member": "In", "note": "At 0.0 Å the guest lies 0.8 Å off the site, beside or over the vacancy, rather than in it. The state at 0.0 Å may be a magnet, as its test with spin gave no usable energy. The state at 2.6 Å may be a magnet, as its test with spin gave no usable energy."}, {"member": "Sb", "note": "At 0.0 Å the guest lies 1.7 Å off the site, beside or over the vacancy, rather than in it. The state at 0.0 Å isn't the lowest that was found. A structure with the guest over 2.4 Å from the site lies 0.98 eV lower, in rev-vdW-DF2 on the structures' mesh, and such structures weren't sought for themselves.", "rev-vdW-DF2": 1.78, "RPBE": 2.16, "BEEF-vdW": 1.97, "r²SCAN+rVV10": 2.21}, {"member": "I", "note": "The state at 4.8 Å may be a magnet, as its test with spin gave no usable energy. The state at 4.8 Å isn't the lowest that was found. A structure with one of the film's atoms moved by over 1.5 Å lies 0.92 eV lower, in rev-vdW-DF2 on the structures' mesh, and such structures weren't sought for themselves.", "rev-vdW-DF2": 3.78, "RPBE": 4.36, "BEEF-vdW": 4.17, "r²SCAN+rVV10": 4.26}, {"member": "Hf", "note": "The state at 0.0 Å may be a magnet, as its test with spin gave no usable energy. The state at 4.8 Å may be a magnet, as its test with spin gave no usable energy.", "BEEF-vdW": 0.1}, {"member": "W", "note": "The state at 2.6 Å may be a magnet, as its test with spin gave no usable energy. The state at 4.8 Å may be a magnet, as its test with spin gave no usable energy.", "rev-vdW-DF2": 2.02, "RPBE": 1.99, "BEEF-vdW": 1.9, "r²SCAN+rVV10": 2.24}]}, {"quantity": "the energy at the outer site over that at the inner, in eV", "methods_and_checks": ["Plane-wave PAW DFT in VASP 6.6.1, with its usual datasets at 450 eV. rev-vdW-DF2 made the structures, from the proposals of the learned potential PET-MAD. RPBE, BEEF-vdW and r²SCAN+rVV10 are single points on those, with all lengths scaled to each one's own lattice. The face is an ideal one, in a small cell with no other defect, and energies are electronic unless they say otherwise. The outer site is that element's outermost, and the inner one the deepest that was calculated on the same sublattice, each with its depth under the face's outermost atoms. B, C, N, O, P, S, the halogens, Ga, As, In and Sb are counted from their hydrides less H2, H from H2, Mn from its free atom, and the rest from their solids. Our check against measurements, mostly quoted ones, had only lone atoms in pure metals, with no halogen and only two on a lattice site. It added the interstitials' zero-point energies. For the deepest H's energy against the enthalpy of solution in the bulk, in 14 cases (H), rev-vdW-DF2 was off by a mean 0.11 eV (24% of their mean size), and by 21% in the changes between them, which met our mark. The first figure is 42% in RPBE, 52% in BEEF-vdW and 23% in r²SCAN+rVV10. For the face's state against the deepest, beside the enthalpy of segregation, in 15 cases (C, S, Si and H), rev-vdW-DF2 was off by a mean 0.29 eV (23% of their mean size), and by 56% in the changes between them, which missed our mark. The first figure is 25% in RPBE, 25% in BEEF-vdW and 30% in r²SCAN+rVV10. Those on a lattice site were off by 0.70 eV (50%) and 0.75 eV (79%), against measurements that we had marked beforehand as weak."], "members": [{"member": "H", "note": "At 0.0 Å the guest lies 1.8 Å off the site, at the side of the vacancy, whose own cost these energies include. At 4.8 Å the guest lies 2.3 Å off the site, at the side of the vacancy, whose own cost these energies include. The state at 2.6 Å may be a magnet, as its test with spin gave no usable energy.", "rev-vdW-DF2": -1.12, "BEEF-vdW": -1.11, "r²SCAN+rVV10": -1.14}, {"member": "B", "note": "At 0.0 Å the guest lies 1.5 Å off the site, beside or over the vacancy, rather than in it. At 4.8 Å the guest lies 1.6 Å off the site, beside or over the vacancy, rather than in it. The state at 2.6 Å isn't the lowest that was found. A structure with one of the film's atoms moved by over 1.5 Å lies 1.16 eV lower, in rev-vdW-DF2 on the structures' mesh, and such structures weren't sought for themselves. The state at 4.8 Å may be a magnet, as its test with spin gave no usable energy.", "rev-vdW-DF2": -0.65, "RPBE": -0.74, "BEEF-vdW": -0.66, "r²SCAN+rVV10": -0.71}, {"member": "C", "note": "At 0.0 Å the guest lies 1.9 Å off the site, beside or over the vacancy, rather than in it. At 4.8 Å the guest lies 2.0 Å off the site, beside or over the vacancy, rather than in it. The state at 2.6 Å may be a magnet, as its test with spin gave no usable energy. The state at 2.6 Å isn't the lowest that was found. A structure with the guest over 2.4 Å from the site lies 0.64 eV lower, in rev-vdW-DF2 on the structures' mesh, and such structures weren't sought for themselves. The state at 4.8 Å may be a magnet, as its test with spin gave no usable energy. The state at 4.8 Å isn't the lowest that was found. A structure with the guest over 2.4 Å from the site lies 0.17 eV lower, in rev-vdW-DF2 on the structures' mesh, and such structures weren't sought for themselves.", "rev-vdW-DF2": -1.4, "RPBE": -1.4, "BEEF-vdW": -1.43, "r²SCAN+rVV10": -1.45}, {"member": "N", "note": "At 0.0 Å the guest lies 1.9 Å off the site, beside or over the vacancy, rather than in it. At 4.8 Å the guest lies 2.2 Å off the site, beside or over the vacancy, rather than in it. The state at 0.0 Å isn't the lowest that was found. A structure with the guest over 2.4 Å from the site lies 0.60 eV lower, in rev-vdW-DF2 on the structures' mesh, and such structures weren't sought for themselves. The state at 4.8 Å may be a magnet, as its test with spin gave no usable energy. The state at 4.8 Å isn't the lowest that was found. A structure with the guest over 2.4 Å from the site lies 0.23 eV lower, in rev-vdW-DF2 on the structures' mesh, and such structures weren't sought for themselves.", "rev-vdW-DF2": -1.42, "RPBE": -1.36, "BEEF-vdW": -1.44, "r²SCAN+rVV10": -1.42}, {"member": "O", "note": "At 0.0 Å the guest lies 1.8 Å off the site, beside or over the vacancy, rather than in it. At 4.8 Å the guest lies 2.2 Å off the site, beside or over the vacancy, rather than in it. The state at 0.0 Å may be a magnet, as its test with spin gave no usable energy. The state at 0.0 Å isn't the lowest that was found. A structure with the guest over 2.4 Å from the site lies 0.86 eV lower, in rev-vdW-DF2 on the structures' mesh, and such structures weren't sought for themselves.", "rev-vdW-DF2": -1.08, "RPBE": -1.11, "BEEF-vdW": -1.12}, {"member": "F", "note": "At 0.0 Å the guest lies 1.5 Å off the site, beside or over the vacancy, rather than in it. At 4.8 Å the guest lies 2.2 Å off the site, beside or over the vacancy, rather than in it. The state at 0.0 Å may be a magnet, as its test with spin gave no usable energy. The state at 0.0 Å isn't the lowest that was found. A structure with the guest over 2.4 Å from the site lies 2.70 eV lower, in rev-vdW-DF2 on the structures' mesh, and such structures weren't sought for themselves.", "rev-vdW-DF2": 0.0, "RPBE": 0.09, "BEEF-vdW": 0.08, "r²SCAN+rVV10": 0.17}, {"member": "Mg", "note": "The state at 2.6 Å may be a magnet, as its test with spin gave no usable energy. The state at 4.8 Å may be a magnet, as its test with spin gave no usable energy.", "rev-vdW-DF2": -0.56, "RPBE": -0.48, "BEEF-vdW": -0.49, "r²SCAN+rVV10": -0.58}, {"member": "Al", "note": "The state at 4.8 Å may be a magnet, as its test with spin gave no usable energy.", "BEEF-vdW": -0.46, "r²SCAN+rVV10": -0.55}, {"member": "P", "note": "At 0.0 Å the guest lies 1.6 Å off the site, beside or over the vacancy, rather than in it. At 4.8 Å the guest lies 1.0 Å off the site, beside or over the vacancy, rather than in it. The state at 0.0 Å may be a magnet, as its test with spin gave no usable energy. The state at 0.0 Å isn't the lowest that was found. A structure with the guest over 2.4 Å from the site lies 1.01 eV lower, in rev-vdW-DF2 on the structures' mesh, and such structures weren't sought for themselves.", "rev-vdW-DF2": -1.15, "RPBE": -1.26, "BEEF-vdW": -1.25, "r²SCAN+rVV10": -1.27}, {"member": "S", "note": "At 0.0 Å the guest lies 1.5 Å off the site, beside or over the vacancy, rather than in it. At 4.8 Å the guest lies 1.1 Å off the site, beside or over the vacancy, rather than in it. The state at 0.0 Å isn't the lowest that was found. A structure with the guest over 2.4 Å from the site lies 1.37 eV lower, in rev-vdW-DF2 on the structures' mesh, and such structures weren't sought for themselves. The state at 2.6 Å may be a magnet, as its test with spin gave no usable energy.", "rev-vdW-DF2": -1.19, "RPBE": -1.3, "BEEF-vdW": -1.25, "r²SCAN+rVV10": -1.24}, {"member": "Ti", "rev-vdW-DF2": 0.34, "RPBE": 0.3, "BEEF-vdW": 0.34, "r²SCAN+rVV10": 0.36}, {"member": "Ni", "rev-vdW-DF2": -0.88, "BEEF-vdW": -0.87, "r²SCAN+rVV10": -0.9}, {"member": "Cu", "note": "At 4.8 Å the guest lies 0.8 Å off the site, beside or over the vacancy, rather than in it. The state at 4.8 Å may be a magnet, as its test with spin gave no usable energy.", "rev-vdW-DF2": -0.84, "RPBE": -0.82, "BEEF-vdW": -0.84, "r²SCAN+rVV10": -0.86}, {"member": "Zn", "rev-vdW-DF2": -0.7, "RPBE": -0.68, "BEEF-vdW": -0.68, "r²SCAN+rVV10": -0.74}, {"member": "Ga", "note": "The state at 0.0 Å may be a magnet, as its test with spin gave no usable energy. The state at 2.6 Å may be a magnet, as its test with spin gave no usable energy. The state at 4.8 Å may be a magnet, as its test with spin gave no usable energy.", "rev-vdW-DF2": -1.02, "RPBE": -1.05, "r²SCAN+rVV10": -0.98}, {"member": "Ge", "note": "The state at 0.0 Å may be a magnet, as its test with spin gave no usable energy. The state at 2.6 Å may be a magnet, as its test with spin gave no usable energy. The state at 4.8 Å may be a magnet, as its test with spin gave no usable energy.", "rev-vdW-DF2": -1.19, "RPBE": -1.19, "BEEF-vdW": -1.22, "r²SCAN+rVV10": -1.28}, {"member": "As", "note": "At 0.0 Å the guest lies 1.7 Å off the site, beside or over the vacancy, rather than in it. The state at 0.0 Å isn't the lowest that was found. A structure with the guest over 2.4 Å from the site lies 1.01 eV lower, in rev-vdW-DF2 on the structures' mesh, and such structures weren't sought for themselves.", "rev-vdW-DF2": -1.17, "RPBE": -1.27, "BEEF-vdW": -1.27, "r²SCAN+rVV10": -1.36}, {"member": "Mo", "note": "The state at 2.6 Å may be a magnet, as its test with spin gave no usable energy. The state at 4.8 Å may be a magnet, as its test with spin gave no usable energy.", "rev-vdW-DF2": 0.35, "RPBE": 0.24, "BEEF-vdW": 0.36, "r²SCAN+rVV10": 0.3}, {"member": "Ru", "note": "The state at 4.8 Å may be a magnet, as its test with spin gave no usable energy.", "rev-vdW-DF2": -0.41, "RPBE": -0.5, "BEEF-vdW": -0.39, "r²SCAN+rVV10": -0.5}, {"member": "Pd", "rev-vdW-DF2": -0.65, "RPBE": -0.7, "BEEF-vdW": -0.63}, {"member": "Ag", "rev-vdW-DF2": -0.61, "RPBE": -0.66, "BEEF-vdW": -0.63, "r²SCAN+rVV10": -0.63}, {"member": "In", "note": "At 0.0 Å the guest lies 0.8 Å off the site, beside or over the vacancy, rather than in it. The state at 0.0 Å may be a magnet, as its test with spin gave no usable energy. The state at 2.6 Å may be a magnet, as its test with spin gave no usable energy.", "rev-vdW-DF2": -1.07, "RPBE": -1.14, "BEEF-vdW": -1.14, "r²SCAN+rVV10": -1.0}, {"member": "Sb", "note": "At 0.0 Å the guest lies 1.7 Å off the site, beside or over the vacancy, rather than in it. The state at 0.0 Å isn't the lowest that was found. A structure with the guest over 2.4 Å from the site lies 0.98 eV lower, in rev-vdW-DF2 on the structures' mesh, and such structures weren't sought for themselves.", "rev-vdW-DF2": -1.28, "RPBE": -1.35, "BEEF-vdW": -1.37, "r²SCAN+rVV10": -1.52}, {"member": "Hf", "note": "The state at 0.0 Å may be a magnet, as its test with spin gave no usable energy. The state at 4.8 Å may be a magnet, as its test with spin gave no usable energy.", "rev-vdW-DF2": 0.73, "RPBE": 0.69, "BEEF-vdW": 0.78, "r²SCAN+rVV10": 0.78}, {"member": "W", "note": "The state at 2.6 Å may be a magnet, as its test with spin gave no usable energy. The state at 4.8 Å may be a magnet, as its test with spin gave no usable energy.", "rev-vdW-DF2": 0.52, "RPBE": 0.41, "BEEF-vdW": 0.55, "r²SCAN+rVV10": 0.49}]}]}